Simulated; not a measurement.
{"formula": "AgZn2AlSe4", "space_group": "I-42m", "property": "point defect", "of": {"defect": "Li on Zn's site"}, "method": {"name": "HSE06 supercell at one k-point, with the atoms held where r²SCAN left them after a search in PBEsol, and corrected for its size", "program": "VASP 6.6.1, with our DFT code for the band gap and the permittivities, and pydefect 0.10.1 for the correction", "known_error": "Only two deep acceptors' levels were checked, which were 0.06 and 0.13 eV deeper than measured; it binds localised holes less deeply than our study in r²SCAN, by up to 2 eV in the widest gaps."}, "notes": ["Charges from +1 to −1 were calculated, in a supercell of 48 atoms whose images lie 10.8 Å apart. There, at one mean-value k-point, away from Γ, VASP relaxed eight defect structures with PBEsol, and then, with r²SCAN, the best at each charge that the defect held. A relaxation stops, often at its first step in the second functional, once it is predicted to gain under 4 meV more in the first or 8 meV in the second, and that gain is counted. One that runs out of steps may have up to 50 meV left. The size correction (after Kumagai and Oba) uses a static permittivity of 9.0 to 9.3 by axis.", "Only the nearest neighbours are listed, so longer bonds may be left out.", "The remaining notes are on the crystal's structure and ground state.", "r²SCAN puts Cu's and Ag's filled d levels too high, so such a compound's gap is typically 0.6 to 1.1 eV too narrow, and can close."], "caution": "Some of these results are doubtful; see the notes after them.", "values": {"host_band_gap_eV": 2.21, "stable_charges": [0, -1], "further_charges_may_be_stable": true, "transition_levels": [{"charges": "0/-1", "above_valence_band_eV": null, "below_conduction_band_eV": null}]}, "structure": {"cell": {"a": 5.813, "c": 11.202}, "sites": [["Ag", "2a", 0, 0, 0], ["Zn", "4d", 0, 0.5, 0.25], ["Al", "2b", 0, 0, 0.5], ["Se", "8i", 0.2328, 0.2328, 0.3714]], "relaxed_in": "r²SCAN", "starting_structure": "a calculated one, made by putting other elements into a structure from the Materials Project or the Crystallography Open Database and relaxing it with the learned potential PET-OMat"}, "ground_state": {"method": "r²SCAN", "program": "our DFT code", "energy_above_hull_meV_per_atom": 10, "magnetic_order": "none"}, "notes_on_the_results": {"notes": ["VASP then ran HSE06 on three of the defect's structures and on the perfect cell, with the atoms held. Those are the states that were stable in r²SCAN or might become so, and the hybrid hasn't tested any other charge. The valence-band top is the perfect cell's highest level, moved by r²SCAN's step from its k-point to the true top, and the gap of 2.2 eV is HSE06's by our DFT code.", "As the Fermi level rises through the gap, the defect's charge goes from 0 to −1. (0/−1) isn't settled: at a charge of 0, the study in r²SCAN, with self-interaction taken out, traps its hole, and the hybrid binds it less than that study does, and by under 0.6 eV if at all, on a structure from that study. It isn't known whether the defect can turn positive.", "Counting from the valence-band top, the study from r²SCAN's energies, in the same gap, has (0/−1) at 0.49 eV. That study's energy at a charge of 0 isn't plain r²SCAN's, whose self-interaction tends to spread a carrier. The trapped hole's energy is taken from its orbital, as calculated in the same structure without that carrier.", "At a charge of −1, it has 4 Se at 2.49 to 2.52 Å, where Zn had 4 Se at 2.47 Å.", "With self-interaction taken out, the study in r²SCAN traps a hole 0.49 eV from the valence-band top, at a charge of 0. Methods can differ by half an eV or more on such a carrier, even on one structure.", "These further numbers aren't settled. A state at a charge of 0 isn't counted, since a carrier is bound less than in r²SCAN with its self-interaction taken out. If it is counted, then by HSE06's own states, at 0 and −1, (0/−1) lies 0.23 eV above the valence-band top.", "No starting structure put a second hole into the first one's distortion, so a state with two may lie lower than any here, which would deepen its level or add one."]}, "run_times": {"this_property": ["Our DFT code, r²SCAN single point (8 atoms, 75 k-points): 8 s on 4 vCPUs (Intel Xeon Platinum 8488C).", "Our DFT code, HSE06 single point with band energies (8 atoms, 75 k-points, bands at 3 k-points): 44 s on 16 vCPUs (Intel Xeon).", "Our DFT code, r²SCAN single point with band energies (8 atoms, 5×5×5 k-mesh, bands at 4 k-points): 10 s on 4 vCPUs (Intel Xeon).", "Our DFT code, r²SCAN DFPT Γ-point phonons, permittivity and Born charges with their ground state (8 atoms, 75 k-points, 7×7×7 k-mesh for the density and further k-points of its own for the field's response): 45 s on 16 vCPUs (AMD EPYC).", "pydefect, finite-size charge corrections, 13 runs: 2 to 3 s each on 4 vCPUs (AMD EPYC), summing to 28 s.", "Its runs, timed or not, include those on the perfect crystal, and the semilocal search for the defect's structures."]}}